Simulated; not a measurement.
{"formula": "CrMnNi4Sn2", "space_group": "R-3m", "property": "electric field gradients and quadrupole couplings", "method": {"name": "r²SCAN", "program": "our DFT code", "known_error": "In our tests on 74 crystals, none a known magnet or with a U, 83 quadrupole couplings lay typically 10% from the measured ones, but small ones can be far off, and in four salts with nearly degenerate d orbitals Fe's Mössbauer splittings were mostly 1.6 to 3 times too large."}, "notes": ["The gradients are for atoms at rest. Vzz is the tensor's principal value of largest size. A coupling is the size of eQVzz/h, for the isotope's tabulated quadrupole moment Q (Stone, IAEA, INDC(NDS)-0833, 2021). A site's number counts its element's sites in the structure's order.", "Spin–orbit coupling is left out, which can move the gradients at and beside Sn. In our tests it moved some heavy elements' by next to nothing, and Bi's in Bi₂Se₃ by over half.", "The gradients are those of the magnetic state, whose order, uneven filling of the orbitals or slight distortion can give a site a gradient or an asymmetry that the structure's symmetry forbids. Where it makes a site's atoms differ, the largest is given. An NQR line leaves out the hyperfine field of that order, which would split it.", "The remaining notes are on the crystal's structure and ground state.", "r²SCAN puts the magnetic metals Cr, Fe and Co too low in energy beside many of their compounds, so one that has been made can seem unstable, most of all where that element is among its competing phases.", "r²SCAN can give a metal moments that are too large, or that the real one lacks, and can choose the wrong order."], "caution": "Some of these results are doubtful; see the notes after them.", "structure": {"cell": {"a": 4.257, "c": 20.892}, "sites": [["Cr", "3a", 0, 0, 0], ["Mn", "3b", 0, 0, 0.5], ["Ni", "6c", 0, 0, 0.1275], ["Ni", "6c", 0, 0, 0.3771], ["Sn", "6c", 0, 0, 0.252]], "relaxed_in": "r²SCAN", "starting_structure": "a calculated one from the Alexandria database"}, "values": {"sites": {"Cr": {"Vzz_1e21_V_per_m2": -0.11, "asymmetry": 0.0, "isotope": "53Cr", "quadrupole_coupling_size_MHz": 0.405, "highest_NQR_line_MHz": 0.202}, "Mn": {"Vzz_1e21_V_per_m2": 0.14, "asymmetry": 0.0, "Vzz_axis": "along c (towards a neighbouring Ni)", "isotope": "55Mn", "quadrupole_coupling_size_MHz": 1.13, "highest_NQR_line_MHz": 0.338}, "Ni1": {"Vzz_1e21_V_per_m2": -0.18, "asymmetry": 0.0, "isotope": "61Ni", "quadrupole_coupling_size_MHz": 0.713, "highest_NQR_line_MHz": 0.357}, "Ni2": {"Vzz_1e21_V_per_m2": 0.14, "asymmetry": 0.0, "isotope": "61Ni", "quadrupole_coupling_size_MHz": 0.561, "highest_NQR_line_MHz": 0.281}, "Sn": {"Vzz_1e21_V_per_m2": 0.15, "asymmetry": 0.0}}}, "ground_state": {"method": "r²SCAN", "program": "our DFT code", "energy_above_hull_meV_per_atom": 47, "magnetic_order": "ferromagnetic"}, "notes_on_the_results": {"notes": ["At Mn, a coarser mesh of k-points changes the gradient by 14%.", "By Löwdin's projections, Mn's d orbitals hold 5.61 electrons, and dxy + dx²−y² − (dxz + dyz)/2 − dz² is 0.00, with z along the axis of Vzz. These counts move charge from anions to cations, so they compare only between sites with like neighbours, and to about 0.03 electron. A positive imbalance makes Vzz more positive, but uneven p orbitals, which aren't counted, often outweigh it.", "The gradient at Ni1 and Ni2 is less sure than the known error says. In our repeats of gradients over 0.3 × 10²¹ V/m² that passed our other checks, our DFT code's and VASP's sizes differed by over a quarter at 17 of 48 sites of Ni and 12 of 44 of Ir, against 4% of all others.", "At Cr, Ni1, Ni2 and Sn, a coarser mesh of k-points may change the gradient by up to a quarter, or by 0.04 × 10²¹ V/m² where it is small."]}, "run_times": {"this_property": ["Our DFT code, r²SCAN single point with electric field gradients, 2 runs (8 atoms, spin-polarised): 73 s (1,728 k-points) and 2.1 min (4,000 k-points) on 16 vCPUs (Intel Xeon).", "Our DFT code, r²SCAN single point (8 atoms, 864 k-points, spin-polarised): 1.9 min on 4 vCPUs (Intel Xeon).", "Together these used 61 vCPU-minutes."]}}